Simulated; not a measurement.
{"formula": "BaMgIrO6", "space_group": "P312", "property": "relaxed structure and formation energy", "method": {"name": "r²SCAN", "program": "Our DFT code, and our DFT code for spin–orbit coupling, in r²SCAN's locally collinear form", "known_error": "On oxides and halides in our tests, it missed measured formation enthalpies by 0.07 eV per atom and volumes by 1% on average. Its competing phases and elements may have used any of our builds. Put on one zero, their energies agreed within 0.13 meV per atom in nine of ten, but about one magnetic run in fifty ended in another state."}, "notes": ["A learned potential took the relaxation's first steps, and DFT finished it. No distortion of lower symmetry was looked for, except any that an order of spins or orbitals brings, so the crystal may be unstable against one.", "The values with spin–orbit coupling rest on a further run, with no atom moved and the spins started along c. All the others leave it out. In our tests on six compounds, our DFT code and VASP differed by 0.01 eV per atom on average in the coupling's effect on the formation energy.", "The hull is built from a list of measured and predicted phases of these elements, in the same method. Most of those were relaxed by a learned potential and then loosely by DFT, which in a few left the potential's cell as it was.", "In our tests the cohesive energies of 22 transition metals missed by 0.4 eV per atom on average, and a compound carries its elements' errors in proportion.", "The formation energy is relative to bcc Ba, hcp Mg, fcc Ir and O₂ molecules.", "Our list of phases has no other structure of this formula, so none was compared.", "Its gap is called direct or indirect in the zone of the magnetic cell, which is twice as large as the crystal's primitive cell and folds its bands.", "With spin–orbit coupling a gap in r²SCAN is usually too narrow, so it needn't be nearer the real one than the gap without.", "The magnetic orders were compared without spin–orbit coupling, which is strong on Ir, and can change which is lowest.", "r²SCAN can choose the wrong magnetic order, or give one to a crystal that really has none."], "caution": "Some of these results are doubtful; see the notes after them.", "values": {"formation_energy_eV_per_atom": -1.629, "energy_above_hull_meV_per_atom": 162, "cohesive_energy_eV_per_atom": 4.73, "band_gap_eV": 0.15, "gap_is_direct": false, "least_direct_gap_eV": 0.2, "density_g_per_cm3": 5.55, "volume_Å3_per_atom": 14.95, "magnetic_order": "antiferromagnetic", "kind_of_order_is_decided_in_this_method": true, "net_moment_μB_per_formula_unit": 0.0, "formation_energy_with_spin_orbit_eV_per_atom": -1.64, "band_gap_with_spin_orbit_eV": 0.0, "dimensions_of_bonding": 3, "is_polar": false, "nearest_neighbours_Å": {"Ir–O": 1.87, "Mg–O": 2.05, "Ba–O": 2.68}, "neighbours": {"Ba": "6 O at 2.68 Å [BaO₆ octahedron, angles 84 to 100°]", "Mg": "6 O at 2.05 Å [MgO₆ octahedron, angles 74 to 100°]", "Ir": "6 O at 1.87 Å [IrO₆ octahedron, angles 82 to 100°]", "O": "1 Ir at 1.87 Å, 1 Mg at 2.05 Å and 1 Ba at 2.68 Å"}, "shortest_distances_of_other_pairs_Å": {"Mg–Ir": 3.05}, "lowest_mixture_of_other_formulas": [{"formula": "Ba2MgIrO6", "space_group": "Fm-3m", "share_of_atoms": 0.556, "formation_energy_eV_per_atom": -2.313, "structure_is_from": "Alexandria"}, {"formula": "MgIr2O6", "space_group": "P4_2/mnm", "share_of_atoms": 0.25, "formation_energy_eV_per_atom": -1.348, "structure_is_by_analogy": true}, {"formula": "O2", "space_group": "C2/m", "share_of_atoms": 0.139, "formation_energy_eV_per_atom": -0.028, "structure_is_from": "the Materials Project"}, {"formula": "MgO", "space_group": "Fm-3m", "share_of_atoms": 0.056, "formation_energy_eV_per_atom": -2.973, "structure_is_from": "the Materials Project"}], "energy_above_that_mixture_meV_per_atom": 162}, "structure": {"cell": {"a": 5.275, "c": 5.582}, "sites": [["Ba", "1a", 0, 0, 0], ["Mg", "1d", "1/3", "2/3", 0.5], ["Ir", "1f", "2/3", "1/3", 0.5], ["O", "6l", 0.4047, 0.0252, 0.6942]], "relaxed_in": "r²SCAN", "before_relaxation": {"source": "a calculated one from the Alexandria database", "space_group": "P312", "cell": {"a": 5.333, "c": 5.703}, "sites": [["Ba", "1a", 0, 0, 0], ["Mg", "1d", "1/3", "2/3", 0.5], ["Ir", "1f", "2/3", "1/3", 0.5], ["O", "6l", 0.3953, 0.0257, 0.6903]]}}, "notes_on_the_results": {"notes": ["Through its 6 O, Ba shares corners with 6 Mg and 6 Ir. Through its 6 O, Mg shares edges with 3 Ir, and corners with 6 Ba. Through its 6 O, Ir shares edges with 3 Mg, and corners with 6 Ba.", "With spin–orbit coupling any gap is at most 0.05 eV.", "Without a U, the gap in r²SCAN of a compound with moments on an open d shell can be several times too narrow.", "The two runs' gaps are none with the coupling and 0.16 eV without it, where one under 0.05 eV counts as none.", "With spin–orbit coupling, Ir's spin density can point many ways within each atom, and r²SCAN has no unique form for that. The run with it takes the locally collinear form, which follows the spin's direction at each point. The gap and Ir's spin can depend strongly on that choice, and on the code. The projected form, which is our DFT code's default and takes only the spin along one axis, tends to give narrower gaps, and the multicollinear form wider ones. None is known to be the most accurate. We haven't tested this form's energies or densities of states against another code."]}, "run_times": {"relaxation_and_ground_state": ["The learned potential PET-MAD, first guess at the structure, which DFT may not use (9 atoms): 12 s on 4 vCPUs (AMD EPYC).", "Our DFT code, r²SCAN single point, 9 runs: from 8 s (9 atoms, 150 k-points, light settings) to 17 s (9 atoms, 5×5×5 k-mesh, spin-polarised, light settings) on 4 vCPUs (AMD EPYC), summing to 1.9 min.", "Our DFT code, r²SCAN single point, 6 runs (spin-polarised): from 10 s (18 atoms, 96 k-points, light settings) to 44 s (18 atoms, 500 k-points) on 16 vCPUs (AMD EPYC), summing to 1.8 min.", "Our DFT code, r²SCAN relaxation, 4 runs (spin-polarised): from 16 s (9 atoms, 7×7×7 k-mesh, 7 steps) to 69 s (18 atoms, 500 k-points, 5 steps) on 16 vCPUs (AMD EPYC), summing to 2.3 min.", "Our DFT code, r²SCAN single point with band energies, 2 runs (18 atoms, 500 k-points, spin-polarised): 59 s (bands at 27 k-points) and 87 s (bands at 161 k-points) on 16 vCPUs (AMD EPYC).", "Our DFT code, r²SCAN single point with band energies (18 atoms, 45 k-points, bands at 12 k-points, spin-polarised): 18 s on 16 vCPUs (Intel Xeon).", "Our DFT code, r²SCAN+SOC single point with band energies (18 atoms, 45 k-points, bands at 12 k-points, with a search for the band edges over many further k-points): 94 s on 16 vCPUs (Intel Xeon).", "Together these used 2.4 vCPU-hours."]}}